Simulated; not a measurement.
{"formula": "Na2H2Te", "space_group": "C2/c", "property": "band gap", "method": {"name": "HSE06, without phonons or spin–orbit coupling, but for the values that name the coupling", "program": "dft", "known_error": "In our tests on 150 semiconductors to which it gave 1 to 4 eV, HSE06 missed the measured gap by 0.3 eV on average, and was up to about 1 eV too narrow in ionic ones."}, "notes": ["The change that spin–orbit coupling makes to the gap is from HSE06 made self-consistent with it.", "In our tests on 16 gaps under 4 eV, HSE06 with the coupling was 0.2 eV narrower than measured on average, and it can be 1 eV narrower in an ionic crystal.", "Coordinates of k are in the reciprocal axes of the conventional cell."], "structure": {"cell": {"a": 9.122, "b": 5.184, "c": 9.042, "beta": 110.47}, "sites": [["Na", "8f", 0.1262, 0.2382, 0.1262], ["H", "8f", 0.2212, 0.3004, 0.4779], ["Te", "4e", 0, 0.735, 0.25]], "relaxed_in": "r²SCAN", "starting_structure": "a calculated one from the Alexandria database"}, "values": {"band_gap_eV": 3.69, "gap_type": "indirect", "valence_top_at": "Γ", "conduction_bottom_at": "zone-boundary point k = (1, 0, 0)", "least_direct_gap_eV": 3.75, "least_direct_gap_at": "Γ", "band_gap_with_spin_orbit_eV": 3.46, "least_direct_gap_with_spin_orbit_eV": 3.52}, "ground_state": {"method": "r²SCAN", "program": "dft", "energy_above_hull_meV_per_atom": 23, "band_gap_eV": 3.45, "band_gap_with_spin_orbit_eV": 3.24, "magnetic_order": "none"}, "run_times": {"this_property": ["HSE06 single point with band energies (10 atoms, 24 k-points, bands at 5 k-points): 11 s on 16 vCPUs (Intel Xeon).", "HSE06 single point (10 atoms, 24 k-points): 12 s on 16 vCPUs (Intel Xeon).", "HSE06+SOC single point (10 atoms, 24 k-points): 36 s on 16 vCPUs (Intel Xeon).", "Together these used 16 vCPU-minutes."]}}